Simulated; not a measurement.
{"material": "CoAl(110) on YF₃(001) (β-YF₃ structure)", "family": "metal films on oxides and halides", "design": {"metal": "CoAl(110)", "substrate": "YF3(001)"}, "interface": "CoAl(110) on YF₃(001) (β-YF₃ structure)", "metal_structure": "caesium chloride", "model": "A clean film on a clean face, at 0 K. It is strained to a common cell with at least six of its atoms to a layer, and never to a smaller one or a multiple of that, even where the two lattices match, so it usually meets the face at many different sites. The work of adhesion is the work to part them, or twice the metal's surface energy if that is less. The contact angle follows from it by the Young–Dupré equation.", "method": "r²SCAN+rVV10 with PAW at 450 eV, in the DFT code. The learned potential PET-MAD searched for the face's reconstruction and the film's placing, and DFT relaxed the lowest that it found, with the ceramic's lower half held and the film's outer layers rigid. There is no dipole correction. Each material's crystal and surface energy, and an insulator's band edges, were calculated once beforehand, and aren't among this design's timed runs.", "check_against_measurements": {"summary": "The work of adhesion was compared with published wetting, mostly read at second hand (Harding 1970, Ogino 1973, Li 1992, Gladkikh 2015, and others). Nearly all is of liquid drops, whose works were divided by 0.78, the median ratio of the liquids' measured tensions to the calculated surface energies. On 46 pairs, changes were 0.73 J/m² off, against 0.84 for predicting none, but changes of substrate alone were no better than predicting none, and Fe, Co and Ni on silica came out about 1 J/m² too low. So the least change is supported only for a change of metal. A single contact angle, fitted to all pairs, does better, at 0.60. Pairs that reacted in the laboratory were left out, though some are allowed here, such as Ti on MgO. The angle was not scored, and the height and the barrier are unchecked. Three pairs that were found later, on Y₂O₃ and BaTiO₃, were missed by 0.4 to 0.6 J/m², and leave those figures nearly as they are. Only 16 of the listed crystals were compared, so the rest are unchecked, as are films of Sb, Bi and compounds.", "properties": {"work of adhesion": {"bar": "missed, with an error in a change of 0.73 J/m² where at most 0.45 was allowed, and 73% of signs right where 80% were needed", "least_change_taken_as_resolved": "0.8 J/m²"}}, "failed": {"a work of adhesion's change between two substrates": "an error in a change of 0.68 J/m², against a bar of 0.45 and 0.60 for predicting no change"}}, "warnings": ["The film is perfectly ordered, and none of its elements is let gather at a face. Its contact angle is only formal."], "work_of_adhesion_J_per_m2": 0.69, "work_to_part_J_per_m2": 0.69, "work_to_part_before_sides_relax_J_per_m2": 1.21, "work_to_part_by_PET_MAD_J_per_m2": 0.61, "given_back_as_sides_relax_J_per_m2": {"film": 0.16, "ceramic": 0.36}, "contact_angle_degrees": 138, "metal_surface_energy_J_per_m2": 2.67, "ceramic_surface_energy_mean_of_both_faces_J_per_m2": 1.05, "first_layer_above_highest_ceramic_atom_angstrom": 2.09, "first_layer_to_nearest_ceramic_atom": {"Al–F": {"least_angstrom": 1.89, "mean_angstrom": 2.65, "film_atoms": 8, "film_atoms_near_the_least": 3, "near_means_within_angstrom": 0.35}, "Al–Y": {"least_angstrom": 2.95, "mean_angstrom": 3.39, "film_atoms": 8, "film_atoms_near_the_least": 2, "near_means_within_angstrom": 0.35}, "Co–F": {"least_angstrom": 2.12, "mean_angstrom": 2.84, "film_atoms": 8, "film_atoms_near_the_least": 3, "near_means_within_angstrom": 0.35}, "Co–Y": {"least_angstrom": 2.78, "mean_angstrom": 3.51, "film_atoms": 8, "film_atoms_near_the_least": 1, "near_means_within_angstrom": 0.35}}, "in_the_top_angstrom_of_a_cell_of_the_bare_face": "3 F and 1 Y", "area_angstrom2": 87.0, "film_principal_strains": [0.0415, -0.0697], "angle_as_laid_between_film_shortest_in_plane_bond_and_face_shortest_repeat_degrees": 19.7, "k_mesh": [3, 3, 1], "electron_barrier_with_HSE06_edges_eV": 3.84, "ceramic_HSE06_gap_on_its_mesh_eV": 10.32, "barrier_range_over_the_middle_atoms_eV": 0.78, "barrier_definition": "The bulk's HSE06 conduction edge, lined up on the electrostatic potential at the slab's middle atoms, less the slab's r²SCAN+rVV10 Fermi level. The range is the span of those atoms' line-ups. That span is between single sites of a thin, relaxed slab, and isn't the mean's error. In 173 test designs the innermost atoms alone moved the mean by at most about 0.25 eV.", "bulk_HSE06_and_r2SCAN_edges_seconds_on_16_CPUs": 31, "crystals": ["YF₃ is indexed in Pnma, with a = 6.364 Å, b = 6.838 Å, c = 4.347 Å, as DFT relaxed it. It started from the Crystallography Open Database's entry 4124705, which PET-MAD relaxed first.", "CoAl is indexed in Pm-3m, with a = 2.818 Å, as DFT relaxed it. It started from the Materials Project's entry mp-284, which PET-MAD relaxed first."], "structure_relaxed_by_PET_MAD": {"cell_angstrom": [[6.364, 6.838, 0.0], [-6.364, 6.838, 0.0], [0.0, 0.0, 27.329]], "elements": ["F", "F", "F", "F", "F", "F", "Y", "Y", "Y", "Y", "F", "F", "F", "F", "F", "F", "F", "F", "F", "F", "F", "F", "Y", "Y", "Y", "Y", "F", "F", "F", "F", "F", "F", "F", "F", "F", "F", "F", "F", "Y", "Y", "Y", "Y", "F", "F", "F", "F", "F", "F", "F", "F", "F", "F", "F", "F", "Y", "Y", "Y", "Y", "F", "F", "F", "F", "F", "F", "Al", "Al", "Al", "Al", "Al", "Al", "Al", "Al", "Co", "Co", "Co", "Co", "Co", "Co", "Co", "Co", "Al", "Al", "Al", "Al", "Al", "Al", "Al", "Al", "Co", "Co", "Co", "Co", "Co", "Co", "Co", "Co", "Al", "Al", "Al", "Al", "Al", "Al", "Al", "Al", "Co", "Co", "Co", "Co", "Co", "Co", "Co", "Co", "Al", "Al", "Al", "Al", "Al", "Al", "Al", "Al", "Co", "Co", "Co", "Co", "Co", "Co", "Co", "Co"], "positions_angstrom": [[2.521, 3.184, 5.501], [2.521, 10.023, 5.501], [-3.842, 7.071, 5.5], [2.522, 7.071, 5.5], [0.271, 5.128, 6.167], [0.271, 11.967, 6.167], [-2.383, 8.547, 6.3], [3.981, 8.547, 6.3], [2.376, 5.128, 6.665], [-3.988, 5.128, 6.665], [-0.283, 8.548, 6.825], [-0.283, 1.709, 6.825], [-2.026, 10.697, 6.897], [-2.026, 3.858, 6.897], [4.338, 6.398, 6.897], [-2.026, 6.398, 6.897], [1.156, 3.779, 8.04], [1.156, 10.618, 8.04], [1.156, 6.478, 8.039], [-5.208, 6.478, 8.039], [-3.347, 8.548, 8.199], [3.018, 8.548, 8.199], [-0.738, 11.967, 8.245], [-0.738, 5.129, 8.245], [0.832, 1.71, 8.853], [0.832, 8.548, 8.853], [3.321, 5.129, 8.955], [-3.043, 5.129, 8.955], [-1.056, 9.826, 9.094], [-1.056, 2.987, 9.094], [-1.056, 7.271, 9.094], [5.308, 7.271, 9.094], [2.164, 2.982, 10.273], [2.169, 9.818, 10.268], [-4.196, 7.274, 10.271], [2.166, 7.271, 10.267], [0.204, 5.115, 10.426], [0.224, 11.977, 10.438], [-2.306, 8.554, 10.559], [4.037, 8.534, 10.551], [2.416, 5.133, 10.988], [-3.938, 5.122, 10.976], [-0.115, 8.548, 11.166], [-0.12, 1.706, 11.156], [-2.082, 10.717, 11.386], [-2.091, 3.828, 11.419], [4.301, 6.41, 11.389], [-2.079, 6.388, 11.39], [1.246, 3.872, 12.531], [1.236, 10.697, 12.535], [1.24, 6.368, 12.529], [-5.053, 6.361, 12.547], [-3.299, 8.548, 12.53], [3.07, 8.526, 12.564], [-0.665, 11.972, 12.694], [-0.729, 5.096, 12.699], [0.99, 1.701, 13.072], [0.988, 8.54, 13.159], [3.735, 5.242, 13.704], [-2.64, 5.153, 13.766], [-0.986, 9.841, 13.571], [-0.791, 3.049, 13.735], [-0.828, 7.188, 13.617], [5.607, 7.194, 13.642], [-3.1, 14.844, 15.734], [0.18, 18.25, 15.868], [4.008, 19.083, 15.559], [0.927, 15.662, 15.994], [4.962, 16.541, 15.482], [1.735, 13.12, 15.749], [-0.696, 20.815, 15.575], [-3.919, 17.373, 15.734], [1.686, 19.985, 15.919], [-1.491, 16.535, 15.805], [2.492, 17.328, 15.931], [-0.669, 13.961, 15.744], [3.275, 14.878, 15.908], [0.127, 11.437, 15.914], [-2.229, 19.052, 15.775], [0.934, 22.486, 15.928], [1.313, 21.227, 17.854], [-1.88, 17.812, 17.803], [2.116, 18.665, 17.829], [-1.095, 15.242, 17.795], [2.916, 16.092, 17.866], [-0.31, 12.688, 17.81], [3.705, 13.534, 17.786], [0.505, 10.125, 17.832], [-2.656, 13.526, 17.803], [0.496, 16.964, 17.905], [4.49, 17.806, 17.78], [1.295, 14.363, 17.892], [5.293, 15.248, 17.8], [2.116, 11.828, 17.846], [-0.318, 19.536, 17.837], [-3.439, 16.103, 17.839], [-3.067, 14.818, 19.837], [0.116, 18.237, 19.837], [4.093, 19.092, 19.837], [0.911, 15.673, 19.837], [4.889, 16.527, 19.837], [1.707, 13.108, 19.837], [-0.68, 20.801, 19.837], [-3.862, 17.382, 19.837], [1.707, 19.947, 19.837], [-1.476, 16.527, 19.837], [2.502, 17.382, 19.837], [-0.68, 13.963, 19.837], [3.298, 14.818, 19.837], [0.116, 11.399, 19.837], [-2.271, 19.092, 19.837], [0.911, 22.511, 19.837], [1.309, 21.229, 21.829], [-1.873, 17.81, 21.829], [2.104, 18.664, 21.829], [-1.078, 15.245, 21.829], [2.9, 16.1, 21.829], [-0.282, 12.681, 21.829], [3.696, 13.536, 21.829], [0.513, 10.116, 21.829], [-2.669, 13.536, 21.829], [0.513, 16.955, 21.829], [4.491, 17.81, 21.829], [1.309, 14.39, 21.829], [5.287, 15.245, 21.829], [2.104, 11.826, 21.829], [-0.282, 19.519, 21.829], [-3.464, 16.1, 21.829]]}, "structure_relaxed_by_DFT": {"cell_angstrom": [[6.364, 6.838, 0.0], [-6.364, 6.838, 0.0], [0.0, 0.0, 27.329]], "elements": ["F", "F", "F", "F", "F", "F", "Y", "Y", "Y", "Y", "F", "F", "F", "F", "F", "F", "F", "F", "F", "F", "F", "F", "Y", "Y", "Y", "Y", "F", "F", "F", "F", "F", "F", "F", "F", "F", "F", "F", "F", "Y", "Y", "Y", "Y", "F", "F", "F", "F", "F", "F", "F", "F", "F", "F", "F", "F", "Y", "Y", "Y", "Y", "F", "F", "F", "F", "F", "F", "Al", "Al", "Al", "Al", "Al", "Al", "Al", "Al", "Co", "Co", "Co", "Co", "Co", "Co", "Co", "Co", "Al", "Al", "Al", "Al", "Al", "Al", "Al", "Al", "Co", "Co", "Co", "Co", "Co", "Co", "Co", "Co", "Al", "Al", "Al", "Al", "Al", "Al", "Al", "Al", "Co", "Co", "Co", "Co", "Co", "Co", "Co", "Co", "Al", "Al", "Al", "Al", "Al", "Al", "Al", "Al", "Co", "Co", "Co", "Co", "Co", "Co", "Co", "Co"], "positions_angstrom": [[2.521, 3.184, 5.501], [2.521, 10.023, 5.501], [-3.842, 7.071, 5.5], [2.522, 7.071, 5.5], [0.271, 5.128, 6.167], [0.271, 11.967, 6.167], [-2.383, 8.547, 6.3], [3.981, 8.547, 6.3], [2.376, 5.128, 6.665], [-3.988, 5.128, 6.665], [-0.283, 8.548, 6.825], [-0.283, 1.709, 6.825], [-2.026, 10.697, 6.897], [-2.026, 3.858, 6.897], [4.338, 6.398, 6.897], [-2.026, 6.398, 6.897], [1.156, 3.779, 8.04], [1.156, 10.618, 8.04], [1.156, 6.478, 8.039], [-5.208, 6.478, 8.039], [-3.347, 8.548, 8.199], [3.018, 8.548, 8.199], [-0.738, 11.967, 8.245], [-0.738, 5.129, 8.245], [0.832, 1.71, 8.853], [0.832, 8.548, 8.853], [3.321, 5.129, 8.955], [-3.043, 5.129, 8.955], [-1.056, 9.826, 9.094], [-1.056, 2.987, 9.094], [-1.056, 7.271, 9.094], [5.308, 7.271, 9.094], [2.174, 2.993, 10.24], [2.168, 9.826, 10.24], [-4.19, 7.271, 10.235], [2.174, 7.269, 10.237], [0.223, 5.12, 10.381], [0.237, 11.976, 10.387], [-2.31, 8.558, 10.552], [4.037, 8.543, 10.549], [2.438, 5.144, 11.007], [-3.928, 5.129, 10.992], [-0.113, 8.545, 11.134], [-0.108, 1.714, 11.109], [-2.074, 10.729, 11.353], [-2.088, 3.844, 11.357], [4.314, 6.421, 11.359], [-2.071, 6.394, 11.356], [1.254, 3.875, 12.474], [1.23, 10.7, 12.492], [1.24, 6.382, 12.489], [-5.067, 6.38, 12.486], [-3.334, 8.542, 12.471], [3.03, 8.542, 12.505], [-0.654, 11.984, 12.685], [-0.718, 5.091, 12.664], [0.966, 1.724, 13.068], [0.966, 8.549, 13.16], [3.742, 5.277, 13.644], [-2.613, 5.151, 13.7], [-1.001, 9.832, 13.498], [-0.837, 3.04, 13.59], [-0.818, 7.157, 13.606], [5.618, 7.198, 13.592], [-3.09, 14.834, 15.762], [0.198, 18.231, 15.873], [3.975, 19.062, 15.521], [0.914, 15.648, 16.004], [4.958, 16.529, 15.43], [1.732, 13.11, 15.782], [-0.728, 20.812, 15.575], [-3.932, 17.359, 15.765], [1.67, 19.993, 15.931], [-1.464, 16.525, 15.816], [2.51, 17.296, 15.945], [-0.679, 13.933, 15.757], [3.266, 14.905, 15.932], [0.118, 11.403, 15.913], [-2.25, 19.039, 15.778], [0.921, 22.466, 15.924], [1.307, 21.219, 17.869], [-1.878, 17.801, 17.805], [2.107, 18.652, 17.83], [-1.097, 15.226, 17.799], [2.896, 16.081, 17.892], [-0.315, 12.668, 17.809], [3.701, 13.52, 17.788], [0.497, 10.113, 17.843], [-2.66, 13.51, 17.799], [0.483, 16.953, 17.906], [4.48, 17.788, 17.776], [1.288, 14.347, 17.897], [5.276, 15.24, 17.796], [2.116, 11.812, 17.85], [-0.318, 19.531, 17.834], [-3.446, 16.092, 17.847], [-3.073, 14.806, 19.848], [0.109, 18.225, 19.848], [4.086, 19.08, 19.848], [0.904, 15.661, 19.848], [4.882, 16.516, 19.848], [1.7, 13.096, 19.848], [-0.687, 20.79, 19.848], [-3.869, 17.37, 19.848], [1.7, 19.935, 19.848], [-1.482, 16.516, 19.848], [2.495, 17.37, 19.848], [-0.687, 13.951, 19.848], [3.291, 14.806, 19.848], [0.109, 11.387, 19.848], [-2.278, 19.08, 19.848], [0.904, 22.499, 19.848], [1.302, 21.217, 21.841], [-1.88, 17.798, 21.841], [2.098, 18.653, 21.841], [-1.085, 15.234, 21.841], [2.893, 16.088, 21.841], [-0.289, 12.669, 21.841], [3.689, 13.524, 21.841], [0.506, 10.105, 21.841], [-2.676, 13.524, 21.841], [0.507, 16.943, 21.841], [4.484, 17.798, 21.841], [1.302, 14.379, 21.841], [5.28, 15.234, 21.841], [2.098, 11.814, 21.841], [-0.289, 19.508, 21.841], [-3.471, 16.088, 21.841]]}, "run_times": ["search of a film's placings with PET-MAD (128 atoms): 176 s on 16 vCPUs (AMD EPYC).", "r²SCAN+rVV10 relaxation of a slab, 5 runs (64 to 128 atoms): 96 to 705 s each on 16 vCPUs (Intel Xeon).", "r²SCAN+rVV10 levels of a slab (128 atoms): 87 s on 16 vCPUs (AMD EPYC)."]}